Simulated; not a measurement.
{"formula": "Tl5SbO5", "space_group": "Cmc2_1", "property": "spin–orbit splittings at the band edges", "method": {"name": "r²SCAN with spin–orbit coupling", "program": "dft", "known_error": "In our tests on 11 semiconductors with no atom heavier than tellurium, r²SCAN's split-off energies were typically 5% under the measured ones (in Carrier and Wei, arXiv:cond-mat/0403409), while its gaps are usually too narrow, and its spin splittings have had only one test against measurement (Sakano et al., arXiv:1205.3005)."}, "notes": ["The bands, and so the gap, were made self-consistent with spin–orbit coupling, with no atom moved.", "Coordinates of k are in the reciprocal axes of the conventional cell.", "The remaining notes are on the crystal's structure and ground state.", "The gap in r²SCAN is typically 20 to 30% too narrow, by our tests."], "values": {"r²SCAN_gap_without_the_coupling_eV": 1.7, "r²SCAN_gap_with_the_coupling_eV": 1.62, "valence_top_at": "zone-boundary point k = (0, 1, 0)", "conduction_bottom_at": "zone-boundary point k = (0, 1, 0)", "valence_spin_splitting_meV": 0, "valence_spin_splitting_coefficient_α_eV_Å": "under 0.05", "conduction_spin_splitting_meV": 0, "conduction_spin_splitting_coefficient_α_eV_Å": 0.14}, "structure": {"cell": {"a": 10.877, "b": 11.979, "c": 13.761}, "sites": [["Tl", "4a", 0, 0.0231, 0], ["Tl", "4a", 0, 0.2397, 0.8401], ["Tl", "8b", 0.1631, 0.0258, 0.2449], ["Tl", "8b", 0.1623, 0.2621, 0.6062], ["Tl", "8b", 0.1604, 0.4619, 0.9872], ["Tl", "8b", 0.164, 0.3014, 0.3512], ["Sb", "4a", 0, 0.2579, 0.1352], ["Sb", "4a", 0, 0.4919, 0.7193], ["O", "4a", 0, 0.1978, 0.2711], ["O", "4a", 0, 0.3227, 0.0025], ["O", "4a", 0, 0.4368, 0.5835], ["O", "4a", 0, 0.4471, 0.3535], ["O", "8b", 0.1207, 0.3804, 0.18], ["O", "8b", 0.133, 0.3844, 0.752], ["O", "8b", 0.1313, 0.1496, 0.1016]], "relaxed_in": "r²SCAN", "starting_structure": "a measured one from the Crystallography Open Database"}, "ground_state": {"method": "r²SCAN", "program": "dft", "energy_above_hull_meV_per_atom": 0, "magnetic_order": "none"}, "notes_on_the_results": {"notes": ["Without the coupling, neither edge is a threefold level that lies clear of the other bands, so no split-off energy is given.", "Spins at the valence edge: the band's two branches lie within 1 meV of each other. Near the zone-boundary point k = (0, 1, 0) they have no splitting that is linear in k, or one with a coefficient under 0.05 eV Å. The fit gives about 0.033, which is too small to be resolved here.", "Spins at the conduction edge: the band's two branches lie within 1 meV of each other. Near the zone-boundary point k = (0, 1, 0) they part by 2αk, with a linear coefficient α of 0.14 eV Å along [1 0 0], 0.06 along [0 1 0], and next to nothing at right angles to both. The spins circle round the point at right angles to k, in Rashba's pattern. Their component along any one axis makes up at most 84% of their squared length, with each direction of k weighted by its splitting squared. Rashba's pattern makes up 87% of the spins' squared length, with the same weights."]}, "run_times": {"this_property": ["r²SCAN+SOC single point with band energies (44 atoms, 16 k-points, with a search for the band edges over many further k-points): 5.5 min on 16 vCPUs (AMD EPYC)."]}}